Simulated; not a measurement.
{"material": "Fe(110) on Mo₂C(101) (ζ-Fe₂N structure)", "family": "metal films on conducting carbides and nitrides", "design": {"metal": "Fe(110)", "substrate": "Mo2C(101)"}, "interface": "Fe(110) on Mo₂C(101) (ζ-Fe₂N structure)", "metal_structure": "bcc", "model": "A clean film on a clean face, at 0 K. It is strained to a common cell with at least six of its atoms to a layer, and never to a smaller one or a multiple of that, even where the two lattices match, so it usually meets the face at many different sites. The work of adhesion is the work to part them, or twice the metal's surface energy if that is less. The contact angle follows from it by the Young–Dupré equation.", "method": "r²SCAN+rVV10 with PAW, in the DFT code. The learned potential PET-MAD searched for the face's reconstruction and the film's placing, and DFT relaxed the lowest that it found, with the ceramic's lower half held and the film's outer layers rigid. There is no dipole correction. The search had left different reconstructions on the slab's top and its underside, and the film was laid on each. The first is the top's, and the second is the underside's, copied to the top. The work is counted from the more stable interface, which is the first, to the lower of the two bare slabs and of the two free films. The structures, the distances and the work before the sides relax are that interface's. The ceramic's surface energy is that of a slab with the lower of those two reconstructions on both sides, by r²SCAN+rVV10, with its own PAW datasets and a smooth cutoff centred on 450 eV. Each material's crystal, the ceramic's surface energy and the metal's were calculated once beforehand, and aren't among this design's timed runs. The crystals are from the DFT code, and a surface energy whose method isn't given above is from the DFT code.", "check_against_measurements": {"summary": "The work of adhesion was compared with published wetting, mostly read at second hand (Samsonov 1980, Xiao 1996, Nicholas 1998, Frage 2002, and others). Nearly all is of liquid drops, whose works were divided by 0.78, the median ratio of the liquids' measured tensions to the calculated surface energies. Only six pairs on these crystals were scored, too few for a verdict. Changes between Ag, Cu, Co and Ni on TiN were 0.89 J/m² off, against 1.68 for predicting none. The one change of substrate was 2.7 J/m² off, against a single doubtful angle for Co on ZrN, so the least change is supported only for a change of metal. On TiN and TiC, Ag, Cu, Co and Sn came out 0.5 to 1.2 J/m² too high. Pairs that reacted in the laboratory or were disputed were left out, though some are allowed here, such as Co on TiC. The angle was not scored, and the height is unchecked. Those six are all on the rock salt structure. Two that were found later, Cu on Mo₂C and Ag on Ti₂SnC, were missed by 0.1 and 0.2 J/m². The second was calculated to wet fully, so its value is just twice silver's surface energy. The other structures are unchecked, as are films of Sb, Bi and compounds.", "properties": {"work of adhesion": {"bar": "missed, with an error in a change of 1.30 J/m² where at most 0.45 was allowed, on 4 independent changes where 8 were needed", "least_change_taken_as_resolved": "1.5 J/m²"}}}, "warnings": ["PET-MAD has no spin and distorts iron films, so this placing is little better than random. A defect left in the film can lower the work by about 0.25 J/m².", "The pair was screened for reactions by a potential with no spin, which can miss this metal's."], "caution": "Some of these results are doubtful; see the notes after them.", "work_of_adhesion_J_per_m2": 4.2, "work_to_part_J_per_m2": 4.2, "work_to_part_before_sides_relax_J_per_m2": 4.85, "work_to_part_by_PET_MAD_J_per_m2": null, "given_back_as_sides_relax_J_per_m2": null, "contact_angle_degrees": 61, "metal_surface_energy_J_per_m2": 2.84, "ceramic_surface_energy_mean_of_both_faces_J_per_m2": 3.02, "first_layer_above_highest_ceramic_atom_angstrom": 1.52, "first_layer_to_nearest_ceramic_atom": {"Fe–Mo": {"least_angstrom": 2.26, "mean_angstrom": 2.58, "film_atoms": 15, "film_atoms_near_the_least": 9, "near_means_within_angstrom": 0.35}, "Fe–C": {"least_angstrom": 2.0, "mean_angstrom": 2.64, "film_atoms": 15, "film_atoms_near_the_least": 8, "near_means_within_angstrom": 0.35}}, "in_the_top_angstrom_of_a_cell_of_the_bare_face": "2 C and 4 Mo, for the reconstruction under the film", "area_angstrom2": 84.8, "film_principal_strains": [-0.0026, -0.0164], "angle_as_laid_between_film_shortest_in_plane_bond_and_face_shortest_repeat_degrees": 34.9, "k_mesh": [3, 3, 1], "crystals": ["Mo₂C is indexed in Pbcn, with a = 4.718 Å, b = 6.040 Å, c = 5.197 Å, as DFT relaxed it. It started from the Materials Project's entry mp-1552, which PET-MAD relaxed first."], "structure_relaxed_by_PET_MAD": {"cell_angstrom": [[-7.02, 6.04, 0.0], [-7.02, -6.04, 0.0], [0.0, 0.0, 27.486]], "elements": ["Mo", "Mo", "Mo", "Mo", "C", "C", "C", "C", "Mo", "Mo", "Mo", "Mo", "Mo", "Mo", "Mo", "Mo", "C", "C", "C", "C", "Mo", "Mo", "Mo", "Mo", "Mo", "Mo", "Mo", "Mo", "C", "C", "C", "C", "Mo", "Mo", "Mo", "Mo", "Mo", "Mo", "Mo", "Mo", "C", "C", "C", "C", "Mo", "Mo", "Mo", "Mo", "Mo", "Mo", "Mo", "Mo", "C", "C", "C", "C", "Mo", "Mo", "Mo", "Mo", "Mo", "Mo", "Mo", "Mo", "C", "C", "C", "C", "Mo", "Mo", "Mo", "Mo", "Fe", "Fe", "Fe", "Fe", "Fe", "Fe", "Fe", "Fe", "Fe", "Fe", "Fe", "Fe", "Fe", "Fe", "Fe", "Fe", "Fe", "Fe", "Fe", "Fe", "Fe", "Fe", "Fe", "Fe", "Fe", "Fe", "Fe", "Fe", "Fe", "Fe", "Fe", "Fe", "Fe", "Fe", "Fe", "Fe", "Fe", "Fe", "Fe", "Fe", "Fe", "Fe", "Fe", "Fe", "Fe", "Fe", "Fe", "Fe", "Fe", "Fe", "Fe", "Fe", "Fe", "Fe", "Fe", "Fe", "Fe", "Fe", "Fe", "Fe"], "positions_angstrom": [[-6.094, 3.778, 5.5], [-6.094, -2.262, 5.5], [-6.236, 0.759, 5.655], [-6.236, -5.281, 5.655], [-1.283, 0.702, 5.688], [-8.303, 0.702, 5.688], [-4.729, 2.273, 5.515], [-4.729, -3.767, 5.515], [-3.352, 0.756, 6.053], [-10.371, 0.756, 6.053], [-10.419, -2.264, 6.266], [-3.399, -2.264, 6.266], [-8.244, -3.729, 7.119], [-8.244, 2.31, 7.119], [-8.212, -0.7, 7.238], [-1.192, -0.7, 7.238], [-11.745, -0.741, 5.513], [-4.725, -0.741, 5.513], [-6.771, 3.784, 7.381], [-6.771, -2.256, 7.381], [-12.323, -0.73, 7.677], [-5.303, -0.73, 7.677], [-5.309, 2.242, 7.677], [-5.309, -3.798, 7.677], [-10.127, -2.226, 8.815], [-3.107, -2.226, 8.815], [-3.076, 0.716, 8.804], [-10.096, 0.716, 8.804], [-5.149, 0.739, 9.147], [-12.168, 0.739, 9.147], [-8.659, -3.759, 9.147], [-8.659, 2.281, 9.147], [-7.227, -5.304, 9.407], [-7.227, 0.736, 9.407], [-7.194, -2.284, 9.443], [-7.194, 3.756, 9.443], [-4.982, 2.286, 10.589], [-5.002, -3.754, 10.613], [-11.984, -0.718, 10.64], [-4.985, -0.718, 10.649], [-7.079, -0.782, 10.9], [-7.071, 5.289, 10.865], [-10.574, -2.258, 10.929], [-3.578, -2.258, 10.94], [-9.148, -0.736, 11.19], [-2.139, -0.742, 11.155], [-9.139, -3.768, 11.17], [-9.124, 2.298, 11.17], [-6.922, 3.731, 12.272], [-6.982, -2.29, 12.434], [-6.93, 0.748, 12.339], [-6.906, -5.293, 12.33], [-1.965, 0.762, 12.634], [-8.989, 0.818, 12.65], [-5.452, 2.269, 12.618], [-5.471, -3.762, 12.653], [-4.033, 0.762, 12.978], [-11.047, 0.738, 12.94], [-10.949, -2.327, 13.008], [-3.999, -2.288, 13.026], [-8.817, -3.755, 14.071], [-8.873, 2.298, 14.206], [-8.802, -0.703, 14.076], [-1.816, -0.822, 13.986], [-10.879, -0.825, 14.484], [-3.855, -0.701, 14.534], [-7.428, -2.276, 14.79], [-7.384, 3.756, 14.332], [-12.974, -0.715, 14.397], [-5.949, -0.743, 14.376], [-6.01, 2.255, 14.655], [-5.975, -3.926, 14.69], [-15.811, 0.377, 16.169], [-18.448, 0.323, 16.078], [-20.238, -1.826, 16.517], [-21.801, -3.613, 16.365], [-19.844, 2.264, 16.93], [-21.247, 0.46, 16.209], [-22.941, -1.624, 16.252], [-17.244, 2.365, 16.188], [-21.691, 4.225, 16.196], [-22.989, 2.071, 16.545], [-24.61, 0.457, 15.864], [-25.514, -1.752, 16.134], [-17.115, -1.714, 16.032], [-25.382, 2.602, 16.169], [-27.217, 0.205, 16.546], [-14.728, -0.266, 18.12], [-17.164, -0.271, 18.021], [-18.549, -2.174, 18.124], [-20.043, -4.055, 18.05], [-18.303, 1.688, 18.2], [-19.987, -0.116, 18.098], [-21.701, -2.163, 18.198], [-22.962, -4.256, 18.156], [-20.113, 4.095, 18.15], [-21.546, 1.803, 18.211], [-23.018, -0.065, 17.968], [-24.264, -2.231, 18.113], [-22.996, 3.748, 18.141], [-24.577, 1.763, 18.149], [-25.516, -0.268, 18.064], [-15.887, 0.431, 19.967], [-18.695, 0.431, 19.967], [-20.099, -1.582, 19.967], [-21.503, -3.596, 19.967], [-20.099, 2.444, 19.967], [-21.503, 0.431, 19.967], [-22.907, -1.582, 19.967], [-17.291, 2.444, 19.967], [-21.503, 4.458, 19.967], [-22.907, 2.444, 19.967], [-24.311, 0.431, 19.967], [-25.715, -1.582, 19.967], [-17.291, -1.582, 19.967], [-25.715, 2.444, 19.967], [-27.119, 0.431, 19.967], [-14.484, 0.431, 21.986], [-17.291, 0.431, 21.986], [-18.695, -1.582, 21.986], [-20.099, -3.596, 21.986], [-18.695, 2.444, 21.986], [-20.099, 0.431, 21.986], [-21.503, -1.582, 21.986], [-22.907, -3.596, 21.986], [-20.099, 4.458, 21.986], [-21.503, 2.444, 21.986], [-22.907, 0.431, 21.986], [-24.311, -1.582, 21.986], [-22.907, 4.458, 21.986], [-24.311, 2.444, 21.986], [-25.715, 0.431, 21.986]]}, "structure_relaxed_by_DFT": {"cell_angstrom": [[-7.02, 6.04, 0.0], [-7.02, -6.04, 0.0], [0.0, 0.0, 27.486]], "elements": ["Mo", "Mo", "Mo", "Mo", "C", "C", "C", "C", "Mo", "Mo", "Mo", "Mo", "Mo", "Mo", "Mo", "Mo", "C", "C", "C", "C", "Mo", "Mo", "Mo", "Mo", "Mo", "Mo", "Mo", "Mo", "C", "C", "C", "C", "Mo", "Mo", "Mo", "Mo", "Mo", "Mo", "Mo", "Mo", "C", "C", "C", "C", "Mo", "Mo", "Mo", "Mo", "Mo", "Mo", "Mo", "Mo", "C", "C", "C", "C", "Mo", "Mo", "Mo", "Mo", "Mo", "Mo", "Mo", "Mo", "C", "C", "C", "C", "Mo", "Mo", "Mo", "Mo", "Fe", "Fe", "Fe", "Fe", "Fe", "Fe", "Fe", "Fe", "Fe", "Fe", "Fe", "Fe", "Fe", "Fe", "Fe", "Fe", "Fe", "Fe", "Fe", "Fe", "Fe", "Fe", "Fe", "Fe", "Fe", "Fe", "Fe", "Fe", "Fe", "Fe", "Fe", "Fe", "Fe", "Fe", "Fe", "Fe", "Fe", "Fe", "Fe", "Fe", "Fe", "Fe", "Fe", "Fe", "Fe", "Fe", "Fe", "Fe", "Fe", "Fe", "Fe", "Fe", "Fe", "Fe", "Fe", "Fe", "Fe", "Fe", "Fe", "Fe"], "positions_angstrom": [[-6.094, 3.778, 5.5], [-6.094, -2.262, 5.5], [-6.236, 0.759, 5.655], [-6.236, -5.281, 5.655], [-1.283, 0.702, 5.688], [-8.303, 0.702, 5.688], [-4.729, 2.273, 5.515], [-4.729, -3.767, 5.515], [-3.352, 0.756, 6.053], [-10.371, 0.756, 6.053], [-10.419, -2.264, 6.266], [-3.399, -2.264, 6.266], [-8.244, -3.729, 7.119], [-8.244, 2.31, 7.119], [-8.212, -0.7, 7.238], [-1.192, -0.7, 7.238], [-11.745, -0.741, 5.513], [-4.725, -0.741, 5.513], [-6.771, 3.784, 7.381], [-6.771, -2.256, 7.381], [-12.323, -0.73, 7.677], [-5.303, -0.73, 7.677], [-5.309, 2.242, 7.677], [-5.309, -3.798, 7.677], [-10.127, -2.226, 8.815], [-3.107, -2.226, 8.815], [-3.076, 0.716, 8.804], [-10.096, 0.716, 8.804], [-5.149, 0.739, 9.147], [-12.168, 0.739, 9.147], [-8.659, -3.759, 9.147], [-8.659, 2.281, 9.147], [-7.227, -5.304, 9.407], [-7.227, 0.736, 9.407], [-7.194, -2.284, 9.443], [-7.194, 3.756, 9.443], [-4.997, 2.312, 10.572], [-5.002, -3.726, 10.57], [-11.993, -0.712, 10.644], [-4.984, -0.706, 10.645], [-7.072, -0.77, 10.894], [-7.075, 5.294, 10.869], [-10.582, -2.256, 10.953], [-3.567, -2.252, 10.943], [-9.15, -0.73, 11.139], [-2.144, -0.725, 11.136], [-9.143, -3.772, 11.17], [-9.126, 2.276, 11.172], [-6.969, 3.735, 12.272], [-7.004, -2.302, 12.364], [-6.941, 0.739, 12.34], [-6.937, -5.29, 12.328], [-1.976, 0.769, 12.657], [-8.988, 0.758, 12.656], [-5.482, 2.27, 12.582], [-5.485, -3.763, 12.572], [-4.045, 0.749, 12.929], [-11.055, 0.72, 12.88], [-10.98, -2.342, 13.027], [-3.979, -2.319, 13.016], [-8.789, -3.688, 14.078], [-8.857, 2.347, 14.084], [-8.851, -0.814, 14.033], [-1.858, -0.803, 14.013], [-10.877, -0.759, 14.484], [-3.865, -0.691, 14.528], [-7.433, -2.234, 14.903], [-7.386, 3.817, 14.372], [-12.922, -0.702, 14.356], [-5.92, -0.8, 14.309], [-6.029, 2.299, 14.58], [-6.003, -3.786, 14.559], [-15.913, 0.246, 16.346], [-18.755, 0.197, 16.349], [-20.198, -1.846, 16.585], [-21.605, -3.816, 16.527], [-20.11, 2.198, 16.832], [-21.541, 0.238, 16.322], [-22.959, -1.832, 16.432], [-17.391, 2.228, 16.255], [-21.546, 4.204, 16.334], [-22.944, 2.199, 16.535], [-24.349, 0.22, 16.182], [-25.741, -1.786, 16.366], [-17.342, -1.788, 16.191], [-25.658, 2.245, 16.533], [-27.201, 0.279, 16.552], [-14.566, 0.226, 18.501], [-17.34, 0.221, 18.428], [-18.709, -1.781, 18.462], [-20.145, -3.799, 18.522], [-18.653, 2.244, 18.539], [-20.141, 0.212, 18.484], [-21.578, -1.782, 18.529], [-22.988, -3.797, 18.465], [-20.144, 4.279, 18.479], [-21.591, 2.251, 18.578], [-22.961, 0.219, 18.418], [-24.357, -1.77, 18.452], [-22.977, 4.272, 18.417], [-24.349, 2.249, 18.511], [-25.722, 0.227, 18.466], [-15.932, 0.226, 20.522], [-18.74, 0.226, 20.522], [-20.144, -1.787, 20.522], [-21.548, -3.801, 20.522], [-20.144, 2.239, 20.522], [-21.548, 0.226, 20.522], [-22.952, -1.787, 20.522], [-17.336, 2.239, 20.522], [-21.548, 4.253, 20.522], [-22.952, 2.239, 20.522], [-24.356, 0.226, 20.522], [-25.76, -1.787, 20.522], [-17.336, -1.787, 20.522], [-25.76, 2.239, 20.522], [-27.164, 0.226, 20.522], [-14.528, 0.226, 22.541], [-17.336, 0.226, 22.541], [-18.74, -1.787, 22.541], [-20.144, -3.801, 22.541], [-18.74, 2.239, 22.541], [-20.144, 0.226, 22.541], [-21.548, -1.787, 22.541], [-22.952, -3.801, 22.541], [-20.144, 4.252, 22.541], [-21.548, 2.239, 22.541], [-22.952, 0.226, 22.541], [-24.356, -1.787, 22.541], [-22.952, 4.252, 22.541], [-24.356, 2.239, 22.541], [-25.76, 0.226, 22.541]]}, "notes_on_the_results": {"warnings": ["The film lies on a reconstruction that, when bare, is 0.17 J/m² above the other. The work to part assumes that the face has time to rebuild as it's bared, and would be 4.36 J/m² if it hadn't. A film that is laid cold may stay on the lower reconstruction, where it takes 4.08 J/m² to part.", "The face's reconstructions come from short searches, so the film or the bare face may prefer yet another."], "why_null": "work_to_part_by_PET_MAD_J_per_m2 and given_back_as_sides_relax_J_per_m2 weren't calculated for the slabs that give the work to part."}, "run_times": ["search of a film's placings with PET-MAD (132 atoms): 169 s on 16 vCPUs (AMD EPYC).", "r²SCAN+rVV10 relaxation of a slab (132 atoms): 1,675 s on 60 vCPUs (AMD EPYC).", "r²SCAN+rVV10 relaxation of a slab, 6 runs (60 to 72 atoms): 88 to 486 s each on 16 vCPUs (AMD EPYC, Intel Xeon).", "r²SCAN+rVV10 single point of a bare slab, 2 runs (72 atoms): 37 to 54 s each on 16 vCPUs (AMD EPYC, Intel Xeon).", "r²SCAN+rVV10 single point of a bare film, with spin, in the DFT code, 2 runs (60 atoms): 104 to 166 s each on 16 vCPUs (Intel Xeon).", "r²SCAN+rVV10 single point of a joined cell, with spin, in the DFT code, 2 runs (132 atoms): 310 to 578 s each on 32 vCPUs (AMD EPYC).", "search of a film's placings with PET-MAD (132 atoms): 185 s on 16 vCPUs (AMD EPYC).", "r²SCAN+rVV10 relaxation of a joined cell, with spin, in the DFT code (132 atoms): 5,290 s on 32 vCPUs (Intel Xeon).", "r²SCAN+rVV10 relaxation of a bare slab, 2 runs (72 atoms): 77 to 263 s each on 16 vCPUs (AMD EPYC).", "r²SCAN+rVV10 relaxation of a bare film, with spin, in the DFT code, 3 runs (60 atoms): 301 to 1,329 s each on 16 vCPUs (AMD EPYC, Intel Xeon).", "r²SCAN+rVV10 relaxation of a bare slab, with spin, in the DFT code (72 atoms): 1,925 s on 16 vCPUs (Intel Xeon)."]}